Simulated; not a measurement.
{"formula": "MnPSe4", "space_group": "C2/m", "property": "band gap", "method": {"name": "HSE06, without phonons or spin–orbit coupling", "program": "dft", "known_error": "In our tests HSE06 left no gap in two magnets that are measured to have one of about 1 eV or more."}, "notes": ["The calculation keeps the crystal's symmetry, so it could miss a gap that needs orbitals or charges to order, or atoms to pair.", "The remaining notes are on the crystal's structure and ground state.", "Without a U, r²SCAN+rVV10 can turn an insulating sulfide or selenide with moments into a metal, as r²SCAN did GaV₄S₈ in our tests, though most such metals had no gap in HSE06 either.", "r²SCAN+rVV10 can give a metal moments that are too large, or that the real one lacks, and can choose the wrong order."], "caution": "The crystal's structure or ground state is in some doubt; see the notes after the results.", "values": {"band_gap_eV": 0.0}, "structure": {"cell": {"a": 12.133, "b": 3.484, "c": 6.123, "beta": 99.46}, "sites": [["Mn", "2a", 0, 0, 0], ["P", "2d", 0, 0.5, 0.5], ["Se", "4i", 0.1182, 0, 0.363], ["Se", "4i", 0.3838, 0, 0.1306]], "relaxed_in": "r²SCAN+rVV10", "starting_structure": "a calculated one from the Alexandria database"}, "ground_state": {"method": "r²SCAN+rVV10", "program": "dft", "energy_above_hull_meV_per_atom": 74, "band_gap_eV": 0.0, "magnetic_order": "ferromagnetic", "kind_of_order_is_decided_in_this_method": false}, "notes_on_the_results": {"notes": ["Neither spin has a gap at the Fermi level in HSE06.", "The remaining notes are on the crystal's structure and ground state.", "The magnetic order is undecided, since the lowest states are too close to rank with confidence."]}, "run_times": {"this_property": ["HSE06 single point, 2 runs (6 atoms, 128 k-points, spin-polarised): 99 s to 2.5 min each on 16 vCPUs (AMD EPYC).", "PBEsol+U single point, 6 runs (6 atoms, 25 k-points, spin-polarised): 6 to 8 s each on 4 vCPUs (AMD EPYC), summing to 41 s.", "PBEsol+U search for the lowest filling of the orbitals (6 atoms, 25 k-points, spin-polarised, light settings): 34 s on 4 vCPUs (AMD EPYC).", "Together these used 72 vCPU-minutes."]}}